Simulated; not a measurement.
{"formula": "PdTe", "space_group": "P6_3/mmc", "property": "dilute substitutional solute", "of": {"solute": "Cu"}, "method": {"name": "r²SCAN supercell, relaxed in a fixed cell and corrected for its strain", "program": "dft", "known_error": "In pure non-magnetic metals, plain r²SCAN missed 22 measured heats of solution by 0.13 eV on average and up to 0.5, 32 changes of volume by 0.6 Å³ and up to 3.8, with transition metals' the worst, and 18 bindings with a vacancy by 0.07 eV and up to 0.2, and all three heats at saturation were 0.3 to 0.7 eV too high; no compound was checked."}, "notes": ["One atom of Cu took the place of one of Pd or Te in a supercell of 48 atoms that repeats every 10.1 Å, and the atoms were relaxed in the fixed cell. Each of two unlike sites was calculated.", "The values leave out spin–orbit coupling."], "caution": "The crystal's structure or ground state is in some doubt; see the notes after the results.", "structure": {"cell": {"a": 4.183, "c": 5.739}, "sites": [["Pd", "2a", 0, 0, 0], ["Te", "2c", "1/3", "2/3", 0.25]], "relaxed_in": "r²SCAN", "starting_structure": "a measured one from the Crystallography Open Database"}, "values": {"replaces": "Pd", "heat_of_solution_from_its_element_eV": 0.17, "chemical_potential_of_the_replaced_atom_for_that_heat_from_its_element_eV": -0.49, "heat_of_solution_at_saturation_eV": 0.17, "change_of_volume_Å3_per_solute_atom": -1.6}, "ground_state": {"method": "r²SCAN", "program": "dft", "energy_above_hull_meV_per_atom": 23, "magnetic_order": "none"}, "notes_on_the_results": {"notes": ["Its heat of solution on Pd is 0.17 eV, counted from fcc Cu (space group Fm-3m). By these energies the host lies above a mixture of other phases, and so can't grow in equilibrium. The conditions that those would set stand in for its growth, with a chemical potential, counted from the element at 0 K, of −0.49 eV for Pd. The heat would be 0.70 eV on Te. None of the compounds of Cu that were calculated would form first in that growth, so the heat at saturation is the same. The higher the heat at saturation, the less dissolves. The host lies 23 meV per atom above its competing phases of other formulas, and is taken as level with them for the chemical potentials, which is a convention: setting them by the host and some of those phases could move a heat by many times that much.", "With the Cu on Pd, relaxing moves the nearest atoms: 6 Te by 0.02 Å outwards; 2 Pd by 0.11 Å inwards. The Cu stays on the site, and as nearest neighbours has 2 Pd at 2.76 Å and 6 Te at 2.83 Å. By the cell's stress and the host's bulk modulus, each atom of Cu would shrink the crystal by 1.6 Å³, or 7% of a mean atom's volume. The Cu has next to no moment.", "On Te the Cu would change the volume by −12.5 Å³, and has 6 Pd at 2.70 Å.", "No site between the atoms was calculated. Each cell was relaxed again after the Cu had been pushed 0.3 Å off its place, so that no symmetry could hold it. That gained no more than 0.02 eV. A lower form may still have been missed. Zero-point motion and the entropy of vibrations are left out.", "The remaining notes are on the crystal's structure and ground state.", "Learned potentials relaxed some other structures of this formula and put them higher, and DFT didn't calculate them, so one may still be lower."]}, "run_times": {"this_property": ["Choice of a supercell: 2 s on 16 vCPUs (Intel Xeon).", "r²SCAN single point, 3 runs (4 atoms, 1,536 k-points): 10 to 16 s each on 4 vCPUs (Intel Xeon), summing to 40 s.", "r²SCAN relaxation in a fixed cell, 6 runs (48 atoms, 3×3×3 k-mesh): from 31 s to 1.7 min (both of those: 5 steps) on 16 vCPUs (AMD EPYC), summing to 6.5 min.", "r²SCAN single point, 4 runs (48 atoms): from 31 s (3×3×3 k-mesh, spin-polarised) to 1.9 min (128 k-points) on 16 vCPUs (AMD EPYC), summing to 4.6 min.", "Together these used 3.0 vCPU-hours.", "Its runs, timed or not, include those on the perfect crystal, but not any shared ones behind its elements' energies and its competing phases."]}}